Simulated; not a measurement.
{"material": "amorphous Co₅₉B₂₆Y₁₅", "nominal_atomic_percent": {"B": 26.0, "Co": 59.0, "Y": 15.0}, "how_its_cells_were_made": "The learned potential PET-OMat-S 1.0 cooled 4 melts of about 100 atoms (starting temperature 3000 to 3600 K) at 83 to 99 K/ps, with its pressure corrected to DFT's, to 45% of their starting temperature, and then to 300 K in a few ps. VASP, in r²SCAN at one k-point, with collinear spin from a ferromagnetic start, then relaxed each glass's atoms and volume at 0 K. So fast a quench leaves more disorder than a real glass has, and the composition may really crystallise or unmix.", "cell": "Number 4 of 4. One cell's values scatter about the glass's.", "atoms_in_the_cell": {"B": 26, "Co": 59, "Y": 15}, "structure": {"method": "A learned potential's quench, relaxed in r²SCAN by VASP.", "cubic_cell_side_angstrom": 10.651, "positions_angstrom": {"B": [[7.76, 0.07, 4.93], [10.29, 5.94, 7.51], [4.67, 9.4, 7.53], [7.05, 7.58, 6.15], [0.2, 1.83, 4.17], [6.95, 9.97, 9.2], [4.91, 4.86, 0.9], [9.75, 4.6, 4.91], [7.8, 3.0, 6.97], [9.07, 1.94, 9.85], [6.28, 2.59, 0.27], [3.87, 0.5, 7.21], [3.83, 0.18, 0.03], [7.39, 10.31, 1.63], [3.28, 5.5, 1.09], [2.93, 7.52, 6.54], [6.42, 2.35, 3.32], [5.42, 7.93, 0.77], [8.39, 3.56, 2.1], [3.57, 0.8, 5.57], [3.13, 1.85, 2.8], [9.07, 0.28, 1.74], [0.82, 3.05, 0.54], [5.11, 2.16, 9.67], [10.12, 3.41, 10.2], [7.51, 4.12, 8.37]], "Co": [[8.96, 5.57, 9.09], [2.08, 0.87, 4.23], [7.81, 3.9, 4.07], [4.97, 7.79, 6.09], [2.49, 3.9, 7.69], [0.31, 4.09, 6.96], [6.42, 5.55, 5.81], [8.15, 3.62, 0.01], [2.77, 2.2, 0.54], [8.64, 8.65, 9.14], [2.62, 6.96, 4.71], [6.11, 0.57, 10.59], [6.66, 8.95, 4.77], [3.86, 5.55, 8.3], [8.48, 0.19, 10.45], [9.4, 3.18, 8.33], [7.11, 8.85, 0.21], [1.25, 2.26, 2.39], [4.54, 1.83, 4.15], [9.71, 2.14, 1.21], [5.5, 0.49, 8.35], [8.56, 4.85, 6.6], [7.42, 1.7, 1.58], [3.59, 4.01, 10.07], [8.76, 7.25, 7.29], [10.11, 3.59, 3.25], [3.79, 3.73, 2.23], [2.61, 0.19, 1.78], [6.72, 8.52, 2.44], [9.5, 2.73, 5.59], [5.05, 9.83, 1.4], [0.12, 5.84, 3.28], [8.76, 1.56, 3.56], [3.05, 10.11, 8.8], [6.67, 9.1, 7.41], [5.89, 4.23, 9.81], [0.15, 0.28, 2.67], [2.13, 6.46, 2.6], [1.16, 2.87, 9.18], [1.63, 4.51, 1.63], [9.98, 0.19, 5.07], [6.29, 3.81, 1.91], [7.14, 2.22, 9.02], [4.08, 5.57, 5.99], [3.3, 1.71, 8.96], [4.9, 1.6, 1.72], [8.61, 9.73, 3.33], [7.06, 1.96, 5.26], [5.07, 9.09, 9.67], [3.42, 7.84, 8.39], [10.64, 6.24, 5.59], [3.05, 9.49, 6.29], [5.44, 3.94, 4.38], [5.53, 0.1, 5.87], [8.76, 8.96, 5.79], [4.51, 6.45, 10.5], [6.46, 0.33, 3.37], [1.79, 5.99, 6.98], [10.01, 4.77, 1.17]], "Y": [[8.53, 0.54, 7.46], [7.36, 6.04, 0.85], [0.72, 0.41, 10.38], [6.35, 6.68, 8.46], [4.02, 9.49, 3.79], [4.93, 6.34, 3.11], [8.33, 6.73, 4.07], [1.31, 1.31, 6.82], [9.78, 8.29, 1.13], [2.79, 8.34, 0.64], [1.18, 5.61, 9.74], [2.1, 3.96, 4.56], [5.1, 2.99, 7.05], [0.65, 8.51, 7.69], [0.73, 8.75, 4.18]]}}, "density": {"method": "The volume that VASP's r²SCAN gave after the learned potential's quench.", "known_error": "Against 31 measured amorphous metals it was 3% high on average, and its root-mean-square error in a change was 9%.", "g_per_cm3": 7.0}}